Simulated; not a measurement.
{"material": "TaB₂ on CdTe(110)", "family": "semiconductors under one contact", "design": {"semiconductor": "CdTe", "face": "(110)", "contact": "TaB2"}, "name": "TaB₂ on CdTe(110)", "semiconductor": "CdTe", "semiconductor_face": "(110)", "contact": "TaB2", "contact_structure": "AlB₂ type", "contact_space_group": "P6/mmm", "spin": "none, so any magnetic order is left out", "terminating_element": null, "segregated_element": null, "method": "Periodic cells of alternating semiconductor and contact, each with two interfaces and its own orientation of the contact, which takes the strain. The learned potential PET-MAD chose each cell's endings and arrangement. Our DFT code then relaxed all but the semiconductor's middle in r²SCAN (PAW, 480 eV). A barrier joins r²SCAN's Fermi level to the bulk's HSE06 band edges through the electrostatic potential in that middle, with spin–orbit coupling in the valence edge. It and the interface energy are means of the cell's two interfaces. The interface energy is against the bulk semiconductor and the strained contact, whose strain energy is the learned potential's, at the chemical potentials given, which are in the middle of any range that is left free, and against the pure element for any added atoms. That with no reservoir has each cell at the potentials that favour it least, of those that the two crystals allow. A relaxation has settled once its forces are under 0.12 eV/Å and the next step promises under 0.03 eV, or once they are under 0.35 eV/Å and two steps have gained under 0.03 eV.", "check_against_measurements": {"summary": "The calculated electron barriers were compared with 84 published values, for cleanly laid metals and a few silicides on 16 semiconductors, and their difference between two semiconductors under one contact was 0.42 eV off (root mean square), or 0.38 eV without two partly finished cases. Diamond, SiC, GaN and ZnO were then set aside, as their barriers had been 0.6 to 1.2 eV off in separate checks of changing the contact, and on the other eleven it was 0.30 eV off, against 0.58 eV for predicting none, with barriers that were 0.16 eV too low on average, and nearly 0.4 eV on ZnS, ZnTe and CdTe. The difference between two contacts on one III–V crystal was worse than predicting none, and so was that between two nitrides or other such compounds on Si or Ge. On Ge, counting a later comparison, six of the seven contacts that were calculated under 0.35 eV measure 0.49 to 0.60. The ordered alloys, InAs, GaSb, AlSb, AlP, BP, BAs, BeTe, CdSe, the polar faces of CdS, compound contacts on any of these but Si and Ge, hole barriers, interface energies and the effect of changing the face are unchecked.", "properties": {"electron barrier": {"bar": "missed, with an error in a change of 0.42 eV, against a bar of 0.40 and 1.50 for predicting no change, once two partly finished cases are counted", "least_change_taken_as_resolved": "0.45 eV"}}, "failed": {"a barrier's change between two contacts on one III–V crystal": "an error in a change of 0.22 eV, against a bar of 0.40 and 0.17 for predicting no change", "a barrier's change between two nitrides or other such compounds on Si or Ge": "an error in a change of 0.36 eV, against a bar of 0.40 and 0.26 for predicting no change"}}, "notes": ["with one cell, the barrier is that of the arrangement found, and another search could give a different one", "every interface is clean and at 0 K; the search lets the outer 3 to 4 Å of each crystal mix, which for a reactive metal can take up most or all of the contact, as that may be only 11 Å thick", "the search is short and can miss the lowest arrangement, and the barriers have no image lowering or band bending", "the k-mesh is shifted to leave out the zone's centre, so states at a band's very edge aren't sampled; a negative barrier means that the Fermi level lies in the band, and its size is rough", "VASP supplied the band edges' small steps from the k-mesh to the true extrema, and the spin–orbit shift"], "caution": "Some of these results are doubtful; see the notes after them.", "electron_barrier_eV": -0.19, "hole_barrier_eV": 1.43, "hse06_band_gap_eV": 1.24, "interface_energy_J_per_m2": 1.2, "interface_energy_with_no_reservoir_J_per_m2": 2.3, "values_are": "means over the cells", "cells_without_a_result": 0, "barrier_standard_error_eV": 0.14, "barrier_standard_error_is": "from the 0.14 eV by which such a contact's cells usually scatter", "chemical_potentials_against_the_elements_eV": {"Cd": -0.57, "Te": -0.57, "Ta": -1.02, "B": -0.51}, "cells": [{"contact_face": "(10-10)", "contact_strains_percent": [0.1, -0.8], "area_angstrom2": 60.9, "formula": "B60Cd22Ta36Te26", "electron_barrier_eV": -0.19, "hole_barrier_eV": 1.43, "interface_energy_J_per_m2": 1.2, "k_mesh": [4, 4, 1], "largest_force_eV_per_angstrom": 0.119, "relaxation_settled": true, "thickest_mixed_layer_angstrom": 0.0, "contact_atoms": 96, "contact_atoms_over_3.6_angstrom_from_the_semiconductors": 73, "structure_from_the_learned_potential": {"lattice_angstrom": [[0.0, 6.561, 0.0], [-9.278, 0.0, 0.0], [-4.623, 3.287, 41.563]], "species": ["Ta", "Ta", "Ta", "Ta", "Ta", "Ta", "B", "B", "B", "B", "B", "B", "B", "B", "B", "B", "B", "B", "Ta", "Ta", "Ta", "Ta", "Ta", "Ta", "Te", "Cd", "Cd", "Te", "Te", "Te", "Te", "Te", "Cd", "Cd", "Te", "Te", "Cd", "Cd", "Te", "Te", "Cd", "Cd", "Te", "Te", "Cd", "Cd", "Te", "Te", "Cd", "Cd", "Te", "Te", "Cd", "Cd", "Te", "Te", "Cd", "Cd", "Te", "Te", "Cd", "Cd", "Cd", "Cd", "Te", "Te", "Te", "Te", "Te", "Cd", "Cd", "Te", "Ta", "Ta", "Ta", "Ta", "Ta", "Ta", "B", "B", "B", "B", "B", "B", "B", "B", "B", "B", "B", "B", "Ta", "Ta", "Ta", "Ta", "Ta", "Ta", "B", "B", "B", "B", "B", "B", "B", "B", "B", "B", "B", "B", "Ta", "Ta", "Ta", "Ta", "Ta", "Ta", "B", "B", "B", "B", "B", "B", "B", "B", "B", "B", "B", "B", "Ta", "Ta", "Ta", "Ta", "Ta", "Ta", "B", "B", "B", "B", "B", "B", "B", "B", "B", "B", "B", "B"], "cartesian_positions_angstrom": [[-4.641, 0.416, -16.746], [-4.641, 3.692, -16.747], [-1.548, 3.692, -16.728], [-7.733, 0.419, -16.728], [-7.733, 3.692, -16.728], [-1.548, 0.419, -16.728], [-3.089, 2.052, -15.84], [-6.193, 2.052, -15.839], [-6.188, 5.335, -15.823], [-3.092, 5.334, -15.822], [-0.001, 5.336, -15.817], [-0.001, 2.056, -15.817], [-4.639, 2.053, -15.007], [-4.639, 5.336, -14.916], [-1.542, 5.337, -14.903], [-7.736, 5.337, -14.904], [-7.728, 2.056, -14.907], [-1.549, 2.056, -14.907], [-3.109, 3.698, -14.13], [-6.168, 3.699, -14.13], [-3.106, 0.409, -14.123], [-6.17, 0.408, -14.124], [-9.278, 0.412, -14.113], [0.0, 3.705, -14.108], [-4.638, 2.059, -12.269], [-1.462, 2.076, -12.02], [-7.815, 2.088, -12.017], [-6.314, 5.314, -11.775], [-2.976, 5.315, -11.775], [-0.01, 5.364, -11.715], [-2.262, 1.701, -9.284], [-7.024, 1.709, -9.284], [-4.65, 6.616, -9.362], [-9.278, 0.104, -8.91], [-4.639, 4.98, -7.047], [-0.0, 4.824, -6.873], [-2.374, 3.298, -6.913], [-6.9, 3.301, -6.91], [-2.32, 1.64, -4.639], [-6.959, 1.64, -4.639], [0.0, 0.0, -4.639], [-4.639, 0.0, -4.639], [0.0, 4.92, -2.32], [-4.639, 4.92, -2.32], [-6.959, 3.28, -2.32], [-2.32, 3.28, -2.32], [-6.959, 1.64, 0.0], [-2.32, 1.64, 0.0], [-4.639, 0.0, 0.0], [0.0, 0.0, 0.0], [-4.639, 4.92, 2.32], [0.0, 4.92, 2.32], [-2.32, 3.28, 2.32], [-6.959, 3.28, 2.32], [-2.32, 1.64, 4.639], [-6.959, 1.64, 4.639], [0.0, 0.0, 4.639], [-4.639, 0.0, 4.639], [0.004, 4.821, 6.87], [-4.636, 4.977, 7.047], [-6.898, 3.297, 6.916], [-2.371, 3.294, 6.92], [-9.265, 0.1, 8.908], [-4.633, 6.61, 9.366], [-2.25, 1.693, 9.283], [-7.01, 1.702, 9.283], [-9.269, 5.368, 11.726], [-6.294, 5.321, 11.782], [-2.96, 5.322, 11.781], [-7.803, 2.084, 12.016], [-1.457, 2.076, 12.022], [-4.627, 2.064, 12.273], [-9.264, 3.709, 14.114], [-9.262, 0.416, 14.121], [-6.153, 0.414, 14.132], [-3.091, 0.412, 14.132], [-6.154, 3.702, 14.136], [-3.094, 3.704, 14.137], [-7.714, 2.058, 14.918], [-1.533, 2.058, 14.917], [-7.721, 5.339, 14.916], [-1.527, 5.339, 14.917], [-4.624, 5.338, 14.93], [-4.624, 2.055, 15.02], [-9.264, 2.06, 15.828], [-9.264, 5.339, 15.829], [-6.173, 5.338, 15.835], [-3.077, 5.338, 15.835], [-3.072, 2.056, 15.849], [-6.178, 2.056, 15.85], [-7.718, 0.422, 16.737], [-1.532, 0.423, 16.737], [-7.718, 3.696, 16.738], [-1.532, 3.696, 16.738], [-4.625, 0.42, 16.755], [-4.625, 3.697, 16.756], [-6.177, 2.058, 17.662], [-6.173, 5.338, 17.65], [-9.264, 2.058, 17.649], [-9.264, 5.338, 17.644], [-3.073, 2.058, 17.661], [-3.077, 5.338, 17.651], [-7.721, 2.059, 18.55], [-7.719, 5.339, 18.545], [-1.53, 2.059, 18.55], [-1.532, 5.339, 18.545], [-4.625, 2.058, 18.554], [-4.625, 5.339, 18.555], [-9.264, 0.419, 19.441], [-9.264, 3.701, 19.442], [-3.078, 0.419, 19.446], [-3.078, 3.701, 19.446], [-6.173, 0.419, 19.446], [-6.173, 3.701, 19.446], [-7.718, 2.059, 20.341], [-7.718, 5.34, 20.339], [-1.532, 2.059, 20.341], [-1.532, 5.34, 20.339], [-4.625, 2.059, 20.343], [-4.625, 5.34, 20.342], [-9.264, 2.059, 21.232], [-9.264, 5.34, 21.23], [-3.079, 2.06, 21.235], [-3.079, 5.34, 21.233], [-6.172, 2.06, 21.235], [-6.171, 5.34, 21.233], [-1.534, 0.422, 22.124], [-1.534, 3.7, 22.124], [-4.625, 0.422, 22.128], [-4.625, 3.7, 22.128], [-7.717, 0.422, 22.124], [-7.717, 3.7, 22.124], [-9.264, 2.06, 23.02], [-9.264, 5.34, 23.02], [-3.079, 2.06, 23.03], [-3.082, 5.34, 23.024], [-6.171, 2.06, 23.03], [-6.169, 5.34, 23.024], [-1.534, 2.06, 23.923], [-1.538, 5.34, 23.911], [-4.625, 2.06, 23.929], [-4.625, 5.341, 23.924], [-7.716, 2.06, 23.923], [-7.713, 5.34, 23.911]]}, "structure_relaxed_in_r2scan": {"lattice_angstrom": [[0.0, 6.561, 0.0], [-9.278, 0.0, 0.0], [-4.622, 3.291, 41.553]], "species": ["Ta", "Ta", "Ta", "Ta", "Ta", "Ta", "B", "B", "B", "B", "B", "B", "B", "B", "B", "B", "B", "B", "Ta", "Ta", "Ta", "Ta", "Ta", "Ta", "Te", "Cd", "Cd", "Te", "Te", "Te", "Te", "Te", "Cd", "Cd", "Te", "Te", "Cd", "Cd", "Te", "Te", "Cd", "Cd", "Te", "Te", "Cd", "Cd", "Te", "Te", "Cd", "Cd", "Te", "Te", "Cd", "Cd", "Te", "Te", "Cd", "Cd", "Te", "Te", "Cd", "Cd", "Cd", "Cd", "Te", "Te", "Te", "Te", "Te", "Cd", "Cd", "Te", "Ta", "Ta", "Ta", "Ta", "Ta", "Ta", "B", "B", "B", "B", "B", "B", "B", "B", "B", "B", "B", "B", "Ta", "Ta", "Ta", "Ta", "Ta", "Ta", "B", "B", "B", "B", "B", "B", "B", "B", "B", "B", "B", "B", "Ta", "Ta", "Ta", "Ta", "Ta", "Ta", "B", "B", "B", "B", "B", "B", "B", "B", "B", "B", "B", "B", "Ta", "Ta", "Ta", "Ta", "Ta", "Ta", "B", "B", "B", "B", "B", "B", "B", "B", "B", "B", "B", "B"], "cartesian_positions_angstrom": [[-4.641, 0.388, -16.764], [-4.641, 3.702, -16.766], [-1.547, 3.68, -16.761], [-7.736, 0.412, -16.763], [-7.735, 3.68, -16.761], [-1.546, 0.412, -16.763], [-3.089, 2.044, -15.847], [-6.192, 2.044, -15.847], [-6.192, 5.326, -15.808], [-3.089, 5.326, -15.808], [-0.002, 5.328, -15.813], [-0.002, 2.047, -15.812], [-4.641, 2.043, -15.045], [-4.641, 5.324, -14.92], [-1.549, 5.326, -14.895], [-7.733, 5.326, -14.895], [-7.726, 2.042, -14.938], [-1.557, 2.042, -14.938], [-3.113, 3.682, -14.12], [-6.169, 3.682, -14.12], [-3.11, 0.403, -14.113], [-6.172, 0.403, -14.113], [-9.28, 0.39, -14.132], [-0.002, 3.702, -14.135], [-4.642, 2.036, -12.272], [-1.439, 2.104, -12.045], [-7.843, 2.105, -12.045], [-6.296, 5.305, -11.722], [-2.988, 5.304, -11.722], [-0.001, 5.372, -11.688], [-2.263, 1.7, -9.267], [-7.022, 1.704, -9.266], [-4.644, 6.643, -9.389], [-9.281, 0.098, -8.932], [-4.639, 4.985, -7.032], [-0.001, 4.831, -6.853], [-2.375, 3.3, -6.948], [-6.905, 3.302, -6.946], [-2.32, 1.64, -4.639], [-6.959, 1.64, -4.639], [0.0, 0.0, -4.639], [-4.639, 0.0, -4.639], [0.0, 4.92, -2.32], [-4.639, 4.92, -2.32], [-6.959, 3.28, -2.32], [-2.32, 3.28, -2.32], [-6.959, 1.64, 0.0], [-2.32, 1.64, 0.0], [-4.639, 0.0, 0.0], [0.0, 0.0, 0.0], [-4.639, 4.92, 2.32], [0.0, 4.92, 2.32], [-2.32, 3.28, 2.32], [-6.959, 3.28, 2.32], [-2.32, 1.64, 4.639], [-6.959, 1.64, 4.639], [0.0, 0.0, 4.639], [-4.639, 0.0, 4.639], [0.004, 4.832, 6.854], [-4.634, 4.984, 7.032], [-6.9, 3.301, 6.948], [-2.369, 3.299, 6.95], [-9.267, 0.101, 8.932], [-4.63, 6.641, 9.391], [-2.251, 1.7, 9.271], [-7.007, 1.704, 9.27], [-9.262, 5.379, 11.693], [-6.28, 5.314, 11.73], [-2.968, 5.313, 11.73], [-7.827, 2.11, 12.05], [-1.423, 2.109, 12.049], [-4.625, 2.045, 12.278], [-9.262, 3.71, 14.142], [-9.262, 0.4, 14.139], [-6.154, 0.412, 14.12], [-3.093, 0.413, 14.121], [-6.151, 3.69, 14.127], [-3.096, 3.69, 14.127], [-7.708, 2.05, 14.944], [-1.539, 2.051, 14.945], [-7.715, 5.336, 14.902], [-1.532, 5.335, 14.902], [-4.623, 5.333, 14.926], [-4.624, 2.052, 15.053], [-9.262, 2.056, 15.82], [-9.262, 5.337, 15.82], [-6.174, 5.336, 15.814], [-3.072, 5.336, 15.814], [-3.072, 2.053, 15.855], [-6.174, 2.053, 15.854], [-7.718, 0.421, 16.77], [-1.528, 0.421, 16.77], [-7.717, 3.689, 16.768], [-1.529, 3.69, 16.768], [-4.623, 0.398, 16.772], [-4.623, 3.711, 16.773], [-6.172, 2.055, 17.667], [-6.174, 5.336, 17.648], [-9.262, 2.056, 17.653], [-9.262, 5.335, 17.643], [-3.074, 2.055, 17.667], [-3.072, 5.336, 17.648], [-7.715, 2.056, 18.551], [-7.714, 5.335, 18.541], [-1.531, 2.056, 18.551], [-1.532, 5.335, 18.541], [-4.623, 2.055, 18.554], [-4.623, 5.336, 18.552], [-9.262, 0.413, 19.437], [-9.262, 3.698, 19.439], [-3.08, 0.41, 19.448], [-3.08, 3.702, 19.449], [-6.166, 0.41, 19.448], [-6.166, 3.702, 19.449], [-7.716, 2.056, 20.324], [-7.717, 5.336, 20.324], [-1.53, 2.056, 20.324], [-1.529, 5.336, 20.324], [-4.623, 2.056, 20.333], [-4.623, 5.337, 20.331], [-9.262, 2.057, 21.23], [-9.262, 5.336, 21.228], [-3.078, 2.056, 21.237], [-3.076, 5.337, 21.237], [-6.168, 2.056, 21.237], [-6.169, 5.337, 21.237], [-1.526, 0.423, 22.111], [-1.526, 3.691, 22.112], [-4.623, 0.418, 22.121], [-4.623, 3.694, 22.123], [-7.72, 0.423, 22.111], [-7.719, 3.691, 22.112], [-9.262, 2.056, 23.009], [-9.262, 5.336, 23.006], [-3.075, 2.055, 23.019], [-3.076, 5.337, 23.009], [-6.171, 2.055, 23.019], [-6.17, 5.337, 23.009], [-1.535, 2.056, 23.912], [-1.533, 5.336, 23.894], [-4.623, 2.056, 23.918], [-4.623, 5.338, 23.908], [-7.711, 2.056, 23.912], [-7.713, 5.336, 23.894]]}}], "notes_on_the_results": {"notes": ["in cell 1 the two interfaces together are rich in the semiconductor's anions, as the search could choose among a face's endings and add atoms; a real contact with fewer to draw on could have another barrier", "at electron barriers under 0.12 eV the Fermi level is inside r²SCAN's own conduction band, whose electrons may hold the barrier up", "the search could add or remove atoms at the chemical potentials given, as if from a reservoir, and the interface energy includes what that gained; had the two crystals been their only source, with pure elements left over, the same cells would give 2.30 J/m², or less if those elements reacted in turn", "the calculated gap is 0.2 to 0.4 eV narrower than the measured one"]}, "run_times": ["structure search with the learned potential PET-MAD, 4 runs (137 to 217 atoms): 815 to 2,045 s each on 16 vCPUs (AMD EPYC).", "r²SCAN relaxation in our DFT code (144 atoms): 117 s on 16 vCPUs (AMD EPYC).", "r²SCAN single point in our DFT code (144 atoms): 1,139 s on 16 vCPUs (Intel Xeon)."]}